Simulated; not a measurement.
{"formula": "CuZrF6", "space_group": "P-1", "property": "electric field gradients and quadrupole couplings", "method": {"name": "r²SCAN", "program": "dft", "known_error": "In our tests on 74 crystals, none a known magnet or with a U, 83 quadrupole couplings lay typically 10% from the measured ones, but small ones can be far off, and in four salts with nearly degenerate d orbitals Fe's Mössbauer splittings were mostly 1.6 to 3 times too large."}, "notes": ["The gradients are for atoms at rest. Vzz is the tensor's principal value of largest size. A coupling is the size of eQVzz/h, for the isotope's tabulated quadrupole moment Q (Stone, IAEA, INDC(NDS)-0833, 2021). A site's number counts its element's sites in the structure's order.", "The gradients are those of the magnetic state, whose order, uneven filling of the orbitals or slight distortion can give a site a gradient or an asymmetry that the structure's symmetry forbids. Where it makes a site's atoms differ, the largest is given. An NQR line leaves out the hyperfine field of that order, which would split it.", "The remaining notes are on the crystal's structure and ground state.", "r²SCAN can choose the wrong magnetic order, or give one to a crystal that really has none."], "caution": "The crystal's structure or ground state is in some doubt; see the notes after the results.", "structure": {"cell": {"a": 5.218, "b": 5.287, "c": 5.51, "alpha": 62.32, "beta": 89.77, "gamma": 62.03}, "sites": [["Cu", "1a", 0, 0, 0], ["Zr", "1f", 0.5, 0, 0.5], ["F", "2i", 0.1414, 0.1042, 0.2429], ["F", "2i", 0.2386, 0.1133, 0.7524], ["F", "2i", 0.3823, 0.4767, 0.2623]], "relaxed_in": "r²SCAN", "starting_structure": "a calculated one from the Materials Project"}, "values": {"sites": {"Cu": {"Vzz_1e21_V_per_m2": -26.9, "asymmetry": 0.06, "Vzz_axis": "at 89° to its shortest bond (to F)", "isotope": "63Cu", "quadrupole_coupling_size_MHz": 143, "highest_NQR_line_MHz": 71.7}, "Zr": {"Vzz_1e21_V_per_m2": -8.23, "asymmetry": 0.09, "isotope": "91Zr", "quadrupole_coupling_size_MHz": 35.0, "highest_NQR_line_MHz": 10.5}, "F1": {"Vzz_1e21_V_per_m2": 9.5, "asymmetry": 0.18}, "F2": {"Vzz_1e21_V_per_m2": 9.48, "asymmetry": 0.1}, "F3": {"Vzz_1e21_V_per_m2": 4.23, "asymmetry": 0.22}}}, "ground_state": {"method": "r²SCAN", "program": "dft", "energy_above_hull_meV_per_atom": 44, "magnetic_order": "antiferromagnetic"}, "notes_on_the_results": {"notes": ["By Löwdin's projections, Cu's d orbitals hold 9.14 electrons, and dxy + dx²−y² − (dxz + dyz)/2 − dz² is −0.78, with z along the axis of Vzz. These counts move charge from anions to cations, so they compare only between sites with like neighbours, and to about 0.03 electron. A positive imbalance makes Vzz more positive, but uneven p orbitals, which aren't counted, often outweigh it.", "The remaining notes are on the crystal's structure and ground state.", "The crystal's relaxation began in space group R-3 with 8 atoms in the primitive cell, and didn't keep that symmetry.", "Without a U, the gap in r²SCAN of a compound with moments on an open d shell can be several times too narrow."]}, "run_times": {"this_property": ["r²SCAN single point with electric field gradients (16 atoms, 168 k-points, spin-polarised): 41 s on 16 vCPUs (Intel Xeon).", "r²SCAN single point (16 atoms, 168 k-points, spin-polarised): 42 s on 16 vCPUs (AMD EPYC).", "Together these used 22 vCPU-minutes."]}}